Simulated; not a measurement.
{"formula": "KNaP3", "space_group": "Fmmm", "property": "band gap", "method": {"name": "HSE06, without phonons or spin–orbit coupling, but for the values that name the coupling", "program": "dft", "known_error": "In our tests on 27 semiconductors to which it gave under 1 eV, HSE06 missed the measured gap by 0.2 eV on average."}, "notes": ["Coordinates of k are in the reciprocal axes of the conventional cell."], "values": {"band_gap_eV": 0.98, "gap_type": "indirect", "valence_top_at": "Γ", "conduction_bottom_at": "zone-boundary point k = (0, 1, 0)", "least_direct_gap_eV": 1.26, "least_direct_gap_at": "zone-boundary point k = (0, 1, 0)", "band_gap_with_spin_orbit_eV": 0.98}, "structure": {"cell": {"a": 8.962, "b": 8.939, "c": 12.286}, "sites": [["K", "8h", 0, 0.2153, 0], ["Na", "8f", 0.25, 0.25, 0.25], ["P", "8i", 0, 0, 0.321], ["P", "16n", 0.2063, 0, 0.4124]], "relaxed_in": "r²SCAN", "starting_structure": "a calculated one from the Open Quantum Materials Database"}, "ground_state": {"method": "r²SCAN", "program": "dft", "energy_above_hull_meV_per_atom": 23, "band_gap_eV": 0.67, "magnetic_order": "none"}, "notes_on_the_results": {"notes": ["Spin–orbit coupling doesn't change the gap in r²SCAN on this structure, and so is taken not to change HSE06's."]}, "run_times": {"this_property": ["HSE06 single point with band energies (10 atoms, 75 k-points, bands at 3 k-points): 15 s on 16 vCPUs (Intel Xeon).", "r²SCAN+SOC single point with band energies (10 atoms, 75 k-points, with a search for the band edges over many further k-points): 14 s on 16 vCPUs (Intel Xeon).", "Together these used 7.7 vCPU-minutes.", "Of these, the runs added for a study of the band edges with spin–orbit coupling (methods run: r²SCAN+SOC) used 3.7 vCPU-minutes.", "A calculation may also rest on runs that weren't added for it."]}}